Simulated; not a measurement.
{"formula": "TlScSnF6", "space_group": "P3", "property": "effective masses", "method": {"name": "r²SCAN without spin–orbit coupling or phonons, as the bare bands' conductivity masses, averaged over each edge's carriers at 300 K", "program": "The DFT code and BoltzTraP2 26.3.1"}, "notes": ["A carrier's mass is the harmonic mean over directions.", "The distance to the next band is the least at one k-point, among the states within 0.1 eV of the edge.", "Spin–orbit coupling on its heavy atoms can change the masses markedly.", "Coordinates of k are in the reciprocal axes of the conventional cell.", "The remaining notes are on the crystal's structure and ground state.", "The gap of a halide in r²SCAN is typically 25 to 35% too narrow, by our tests.", "With spin–orbit coupling a gap in r²SCAN is usually too narrow, so it needn't be nearer the real one than the gap without."], "caution": "Some of these results are doubtful; see the notes after them.", "structure": {"cell": {"a": 5.994, "c": 5.048}, "sites": [["Tl", "1a", 0, 0, 0], ["Sc", "1b", "1/3", "2/3", 0.4274], ["Sn", "1c", "2/3", "1/3", 0.4904], ["F", "3d", 0.1278, 0.7786, 0.631], ["F", "3d", 0.4788, 0.0139, 0.2161]], "relaxed_in": "r²SCAN", "starting_structure": "a calculated one from the Alexandria database"}, "values": {"electron_mass_mₑ": 1.2, "electron_masses_by_direction_mₑ": {"in the ab plane": 1.2, "along c": 1.1}, "electron_density_of_states_mass_mₑ": 1.9, "effective_density_of_conduction_states_at_300_K_per_cm3": 6.4e+19, "conduction_bottom_at": "near k = (0.67, −0.33, 0.02)", "distance_to_the_next_conduction_band_eV": 0.49, "hole_mass_mₑ": 4.0, "hole_masses_by_direction_mₑ": {"in the ab plane": 3.4, "along c": 6.1}, "hole_density_of_states_mass_mₑ": 6.0, "effective_density_of_valence_states_at_300_K_per_cm3": 3.7e+20, "valence_top_at": "near k = (0.65, −0.33, 0.47)", "distance_to_the_next_valence_band_eV": 0.36}, "ground_state": {"method": "r²SCAN", "program": "dft", "energy_above_hull_meV_per_atom": 65, "magnetic_order": "none"}, "notes_on_the_results": {"on_the_method": {"known_error": "We have no test on bands as narrow as its holes', whose masses depend strongly on the functional, and whose real carriers often hop as small polarons."}}, "run_times": {"this_property": ["r²SCAN single point with band energies, 2 runs (9 atoms, 80 k-points): 11 s (bands at 2 k-points) and 17 s (bands at 69 k-points) on 4 vCPUs (Intel Xeon).", "r²SCAN single point with band energies, 4 runs (9 atoms, 80 k-points): from 11 s (bands at 246 k-points) to 23 s (bands at 320 k-points) on 16 vCPUs (Intel Xeon), summing to 63 s.", "BoltzTraP2, band interpolation and Boltzmann transport (9 atoms, 4 bands, 551 irreducible k-points): 7 s on 4 vCPUs (AMD EPYC).", "Together these used 19 vCPU-minutes."]}}